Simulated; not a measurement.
{"formula": "C15H22O3", "space_group": "P1", "property": "orbital make-up of the electronic states", "method": {"name": "r²SCAN+rVV10, with Löwdin's projections of the states", "program": "our DFT code", "known_error": "In our tests on 61 crystals, our DFT code and VASP agreed within 0.05 eV on a centre and 1 point on a share nine times in ten, but another choice of orbitals often changes a share by 10 to 60% of itself, and typically moves a centre by 0.1 eV, or by 0.3 for an early metal's d and 0.7 for a metal's p."}, "notes": ["Our DFT code projects the states on free atoms' orbitals, made orthogonal by Löwdin's method, and our own script averages over energy, so counts and shares are approximate.", "A shell's centre is the mean energy of the middle 80% of its filled states, over all its element's atoms, and its marks are the means around their 10% and 90% points. Its count includes its share of the bonds, so a formally empty shell has one too.", "What a shell has below the lowest energy that is counted, as in the 2s bands of N, O and F, is left out, so its count can be short.", "Energies are from the valence-band top, and states are counted down to −12 eV. A shell may have gaps between its marks, so its centre is a mean and needn't be a level. Weight in a distant band can pull a mark far out, and the centre too.", "The shares of the highest filled and the lowest empty state are means over any states that are degenerate with them. Those within 0.3 eV can differ, since a flatter band nearby can outweigh that state.", "The rest of the states lies in shells that aren't named, such as most elements' outer s, or in no orbital, as between the atoms.", "The remaining notes are on the crystal's structure and ground state.", "In a crystal of molecules, the gap in r²SCAN+rVV10 was typically 35 to 45% narrower than by G₀W₀ in our tests."], "values": {"filled_shells": {"C 2p": {"electrons_per_atom": 2.8, "centre_eV": -4.89, "lower_mark_eV": -8.7, "upper_mark_eV": -1.7}, "H 1s": {"electrons_per_atom": 0.6, "centre_eV": -5.28, "lower_mark_eV": -9.5, "upper_mark_eV": -2.4}, "O 2p": {"electrons_per_atom": 4.6, "centre_eV": -4.64, "lower_mark_eV": -8.9, "upper_mark_eV": -1.6}}, "shares_within_0.3_eV_of_the_valence_band_top_percent": {"C 2p": 75, "O 2p": 17, "H 1s": 7, "the rest": 1}, "shares_within_0.3_eV_of_the_conduction_band_bottom_percent": {"C 2p": 76, "H 1s": 13, "O 2p": 1, "the rest": 10}, "shares_of_the_highest_filled_state_percent": {"C 2p": 76, "O 2p": 17, "H 1s": 6, "the rest": 1}, "shares_of_the_lowest_empty_state_percent": {"C 2p": 80, "H 1s": 12, "the rest": 7}}, "structure": {"cell": {"a": 6.005, "b": 6.628, "c": 8.562, "alpha": 105.57, "beta": 90.78, "gamma": 90.38}, "sites": [["C", "1a", 0, 0, 0], ["C", "1a", 0.0178, 0.6292, 0.3758], ["C", "1a", 0.06, 0.337, 0.5766], ["C", "1a", 0.1662, 0.4672, 0.7333], ["C", "1a", 0.1951, 0.4644, 0.343], ["C", "1a", 0.2165, 0.3215, 0.4379], ["C", "1a", 0.3421, 0.4517, 0.2149], ["C", "1a", 0.3869, 0.1718, 0.4095], ["C", "1a", 0.431, 0.0256, 0.5136], ["C", "1a", 0.5042, 0.2984, 0.1814], ["C", "1a", 0.5262, 0.1625, 0.2791], ["C", "1a", 0.6083, 0.8713, 0.9265], ["C", "1a", 0.672, 0.2513, 0.0484], ["C", "1a", 0.7152, 0.0154, 0.2216], ["C", "1a", 0.7569, 0.0306, 0.0471], ["H", "1a", 0.0248, 0.0169, 0.8776], ["H", "1a", 0.016, 0.7166, 0.5037], ["H", "1a", 0.0205, 0.1818, 0.591], ["H", "1a", 0.046, 0.7409, 0.3051], ["H", "1a", 0.057, 0.8454, 0.0038], ["H", "1a", 0.1054, 0.1158, 0.0838], ["H", "1a", 0.1147, 0.5081, 0.9645], ["H", "1a", 0.198, 0.6278, 0.7256], ["H", "1a", 0.3065, 0.0334, 0.6064], ["H", "1a", 0.3276, 0.4019, 0.7535], ["H", "1a", 0.4517, 0.5955, 0.0565], ["H", "1a", 0.4388, 0.8629, 0.4403], ["H", "1a", 0.4334, 0.9107, 0.951], ["H", "1a", 0.5928, 0.0626, 0.5758], ["H", "1a", 0.6041, 0.2563, 0.93], ["H", "1a", 0.6429, 0.8807, 0.803], ["H", "1a", 0.6799, 0.8548, 0.2251], ["H", "1a", 0.7796, 0.6044, 0.9029], ["H", "1a", 0.8102, 0.3644, 0.0753], ["H", "1a", 0.8646, 0.0669, 0.2975], ["H", "1a", 0.8507, 0.5613, 0.3453], ["H", "1a", 0.9014, 0.406, 0.5551], ["O", "1a", 0.023, 0.468, 0.8651], ["O", "1a", 0.316, 0.5881, 0.1206], ["O", "1a", 0.6307, 0.6612, 0.9353]], "relaxed_in": "r²SCAN+rVV10", "starting_structure": "a measured one from the Crystallography Open Database"}, "ground_state": {"method": "r²SCAN+rVV10", "program": "our DFT code", "energy_above_hull_meV_per_atom": 113, "magnetic_order": "none"}, "notes_on_the_results": {"notes": ["The remaining notes are on the crystal's structure and ground state.", "Its volume ends 5% smaller than in the measured structure from which it began. The calculation leaves out thermal and zero-point expansion."]}, "run_times": {"this_property": ["Our DFT code, r²SCAN+rVV10 single point with density of states (40 atoms, 48 k-points, 567-point k-mesh for the density of states): 74 s on 16 vCPUs (AMD EPYC)."]}}